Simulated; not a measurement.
{"formula": "Mg2HgTe3", "space_group": "Cc", "property": "point defect", "of": {"defect": "Mg on Hg's site"}, "method": {"name": "r²SCAN+rVV10 supercell at one k-point, searched from several starting structures in PBEsol, corrected for its size, and set against HSE06's band edges", "program": "VASP 6.6.1, with our DFT code for the band edges and the permittivity, and pydefect 0.10.1 for the correction", "known_error": "This sort of defect wasn't checked systematically, but donors' levels deeper than 0.1 eV were 0.4 eV from measured ones on average, and anion vacancies' 0.6 eV; formation energies were 0.5 eV off for Schottky and Frenkel pairs, nearly all in halides, and a like calculation of neutral oxygen vacancies was 0.8 eV off."}, "notes": ["Charges from +2 to −2 were calculated, in a supercell of 48 atoms whose images lie 12.1 Å apart. There, at one mean-value k-point, away from Γ, VASP relaxed 15 defect structures with PBEsol, and then, with r²SCAN+rVV10, the best at each charge that the defect held. A relaxation stops, often at its first step in the second functional, once it is predicted to gain under 4 meV more in the first or 8 meV in the second, and that gain is counted. One that runs out of steps may have up to 50 meV left. The size correction (after Kumagai and Oba) uses a static permittivity of 10.3 to 11.1 by axis.", "An electron that might trap itself beside it wasn't sought. Only the nearest neighbours are listed, so longer bonds may be left out.", "The remaining notes are on the crystal's structure and ground state.", "The gap in r²SCAN+rVV10 is typically 20 to 30% too narrow, by our tests.", "With spin–orbit coupling a gap in r²SCAN+rVV10 is usually too narrow, so it needn't be nearer the real one than the gap without."], "caution": "Some of these results are doubtful; see the notes after them.", "values": {"host_band_gap_eV": 2.08, "stable_charges": [0], "transition_levels": [], "formation_energy_with_fermi_level_at_valence_band_top_eV": {"0": -0.03}, "formation_energy_with_fermi_level_in_mid_gap_eV": -0.03, "growth_for_these_energies": {"favours_the_defect": "most", "chemical_potentials_from_elements_at_0_K_eV": {"Mg": -1.74, "Hg": 0.0}, "in_equilibrium_with": ["the phases into which the crystal would decompose, in its place", "solid HgTe from the Materials Project", "solid MgTe from the Materials Project"]}}, "structure": {"cell": {"a": 7.917, "b": 13.709, "c": 7.936, "beta": 109.59}, "sites": [["Mg", "4a", 0, 0.0827, 0], ["Mg", "4a", 0.0044, 0.2496, 0.5006], ["Hg", "4a", 0.0025, 0.4159, 0.9991], ["Te", "4a", 0.3739, 0.0854, 0.1207], ["Te", "4a", 0.3771, 0.253, 0.6286], ["Te", "4a", 0.3832, 0.4161, 0.128]], "relaxed_in": "r²SCAN+rVV10", "starting_structure": "a calculated one from the Alexandria database"}, "ground_state": {"method": "r²SCAN+rVV10", "program": "our DFT code", "energy_above_hull_meV_per_atom": 12, "magnetic_order": "none"}, "notes_on_the_results": {"notes": ["Aligned by the mean electrostatic potential, HSE06's valence-band top lies 0.25 eV below r²SCAN+rVV10's, and its conduction-band bottom 0.12 eV above r²SCAN+rVV10's, whose gap is 1.71 eV with the supercell's settings. These values leave out spin–orbit coupling, which narrows the ground state's gap by 0.24 eV. Unless it is said below, a deep level stays put while those edges move, so its depth changes by that edge's shift.", "The defect is neutral at every Fermi level, with no level in the gap.", "At a charge of 0, it has 4 Te at 2.81 Å, where Hg had 4 Te at 2.84 Å.", "These energies put the crystal 12 meV per atom above its competing phases of other formulas, which is within the functional's error, so it is taken as level with them, which narrows the chemical potentials' range or fixes them.", "With the Fermi level at the valence-band top, the formation energy is 1.13 eV at a charge of +2. By these runs that charge is never stable, and in a larger cell the defect may not keep it.", "When neutral it costs about nothing, so it mixes freely with the host."]}, "run_times": {"this_property": ["Our DFT code, r²SCAN single point, 2 runs (12 atoms): 13 s (3×3×3 k-mesh) and 30 s (96 k-points) on 4 vCPUs (AMD EPYC).", "Our DFT code, r²SCAN single point with band energies (12 atoms, 3×3×3 k-mesh, bands at 80 k-points): 18 s on 16 vCPUs (AMD EPYC).", "Our DFT code, r²SCAN single point with band energies, 4 runs (12 atoms): from 15 s (3×3×3 k-mesh, bands at 8 k-points) to 34 s (60 k-points, bands at 4 k-points) on 4 vCPUs (AMD EPYC), summing to 85 s.", "Our DFT code, HSE06 single point with band energies (12 atoms, 3×3×3 k-mesh, bands at 3 k-points): 2.5 min on 16 vCPUs (AMD EPYC).", "Our DFT code, r²SCAN DFPT Γ-point phonons, permittivity and Born charges with their ground state (12 atoms, 36 k-points, 6×6×6 k-mesh for the density and further k-points of its own for the field's response): 3.6 min on 16 vCPUs (AMD EPYC).", "pydefect, finite-size charge corrections, 15 runs: 2 to 4 s each on 4 vCPUs (AMD EPYC), summing to 45 s.", "Its runs, timed or not, include those on the perfect crystal, and any on an element, but not those behind its hull of competing phases."]}}